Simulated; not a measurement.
{"formula": "C16H13ClN2O3", "space_group": "Cc", "property": "orbital make-up of the electronic states", "method": {"name": "r²SCAN+rVV10, with Löwdin's projections of the states", "program": "our DFT code", "known_error": "In our tests on 61 crystals, our DFT code and VASP agreed within 0.05 eV on a centre and 1 point on a share nine times in ten, but another choice of orbitals often changes a share by 10 to 60% of itself, and typically moves a centre by 0.1 eV, or by 0.3 for an early metal's d and 0.7 for a metal's p."}, "notes": ["Our DFT code projects the states on free atoms' orbitals, made orthogonal by Löwdin's method, and our own script averages over energy, so counts and shares are approximate.", "A shell's centre is the mean energy of the middle 80% of its filled states, over all its element's atoms, and its marks are the means around their 10% and 90% points. Its count includes its share of the bonds, so a formally empty shell has one too.", "Energies are from the valence-band top, and states are counted down to −12 eV. A shell may have gaps between its marks, so its centre is a mean and needn't be a level. Weight in a distant band can pull a mark far out, and the centre too.", "The shares of the highest filled and the lowest empty state are means over any states that are degenerate with them. Those within 0.3 eV can differ, since a flatter band nearby can outweigh that state.", "The rest of the states lies in shells that aren't named, such as most elements' outer s, or in no orbital, as between the atoms.", "The remaining notes are on the crystal's structure and ground state.", "In a crystal of molecules, the gap in r²SCAN+rVV10 was typically 35 to 45% narrower than by G₀W₀ in our tests."], "caution": "Some of these results are doubtful; see the notes after them.", "values": {"filled_shells": {"C 2p": {"electrons_per_atom": 2.7, "centre_eV": -4.98, "lower_mark_eV": -9.5, "upper_mark_eV": -1.0}, "H 1s": {"electrons_per_atom": 0.6, "centre_eV": -6.33, "lower_mark_eV": -10.1, "upper_mark_eV": -3.3}, "O 2p": {"electrons_per_atom": 4.6, "centre_eV": -4.31, "lower_mark_eV": -8.3, "upper_mark_eV": -1.3}, "N 2p": {"electrons_per_atom": 3.3, "centre_eV": -5.04, "lower_mark_eV": -10.0, "upper_mark_eV": -0.8}, "Cl 3p": {"electrons_per_atom": 5.1, "centre_eV": -3.43, "lower_mark_eV": -6.7, "upper_mark_eV": -1.7}}, "shares_within_0.3_eV_of_the_valence_band_top_percent": {"C 2p": 66, "N 2p": 22, "Cl 3p": 6, "O 2p": 5, "the rest": 1}, "shares_within_0.3_eV_of_the_conduction_band_bottom_percent": {"C 2p": 75, "O 2p": 10, "N 2p": 9, "Cl 3p": 1, "the rest": 3}, "shares_of_the_highest_filled_state_percent": {"C 2p": 68, "N 2p": 23, "Cl 3p": 5, "O 2p": 3, "the rest": 1}, "shares_of_the_lowest_empty_state_percent": {"C 2p": 76, "O 2p": 13, "N 2p": 7, "Cl 3p": 1, "the rest": 4}}, "structure": {"cell": {"a": 24.355, "b": 4.607, "c": 12.33, "beta": 99.74}, "sites": [["C", "4a", 0, 0.0107, 0], ["C", "4a", 0.0362, 0.1473, 0.4509], ["C", "4a", 0.0465, 0.2518, 0.6319], ["C", "4a", 0.065, 0.3798, 0.7329], ["C", "4a", 0.0678, 0.3179, 0.5357], ["C", "4a", 0.108, 0.4209, 0.236], ["C", "4a", 0.1113, 0.4811, 0.0416], ["C", "4a", 0.1311, 0.3539, 0.1423], ["C", "4a", 0.2505, 0.1389, 0.4167], ["C", "4a", 0.2561, 0.2241, 0.526], ["C", "4a", 0.2845, 0.2533, 0.3473], ["C", "4a", 0.2963, 0.4288, 0.5654], ["C", "4a", 0.3234, 0.4631, 0.3866], ["C", "4a", 0.3298, 0.4456, 0.9965], ["C", "4a", 0.3698, 0.2225, 0.04], ["C", "4a", 0.4605, 0.2696, 0.451], ["H", "4a", 0.0394, 0.1389, 0.3647], ["H", "4a", 0.0459, 0.3306, 0.8038], ["H", "4a", 0.1242, 0.3111, 0.3124], ["H", "4a", 0.1289, 0.4235, 0.9695], ["H", "4a", 0.1644, 0.1957, 0.1492], ["H", "4a", 0.2293, 0.1328, 0.579], ["H", "4a", 0.28, 0.1762, 0.2632], ["H", "4a", 0.3019, 0.5084, 0.1512], ["H", "4a", 0.3497, 0.4425, 0.8331], ["H", "4a", 0.3737, 0.1672, 0.1272], ["H", "4a", 0.4278, 0.1075, 0.7849], ["H", "4a", 0.436, 0.4372, 0.7662], ["H", "4a", 0.436, 0.1761, 0.6025], ["O", "4a", 0.0053, 0.0491, 0.6103], ["O", "4a", 0.4196, 0.2621, 0.73], ["O", "4a", 0.4538, 0.2282, 0.3498], ["N", "4a", 0.3982, 0.0933, 0.9754], ["N", "4a", 0.4342, 0.1161, 0.5202], ["Cl", "4a", 0.2007, 0.1164, 0.8645]], "relaxed_in": "r²SCAN+rVV10", "starting_structure": "a measured one from the Crystallography Open Database"}, "ground_state": {"method": "r²SCAN+rVV10", "program": "our DFT code", "energy_above_hull_meV_per_atom": 273, "magnetic_order": "none"}, "notes_on_the_results": {"notes": ["What a shell has below the lowest energy that is counted, as in the 2s bands of N, O and F, is left out, so its count can be short. That limit may run through a band here, so the marks and centres of H 1s may depend on it."]}, "run_times": {"this_property": ["Our DFT code, r²SCAN+rVV10 single point with density of states (70 atoms, 108 k-points, 720-point k-mesh for the density of states): 12 min on 16 vCPUs (Intel Xeon)."]}}